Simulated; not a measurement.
{"formula": "CaZnSi2O6", "space_group": "C2/c", "property": "relaxed structure and formation energy", "method": {"name": "r²SCAN", "program": "dft", "known_error": "On oxides and halides in our tests, it missed measured formation enthalpies by 0.07 eV per atom and volumes by 1% on average. Its competing phases and elements may have used any of our builds. Put on one zero, their energies agreed within 0.13 meV per atom in nine of ten, but about one magnetic run in fifty ended in another state."}, "notes": ["A learned potential took the relaxation's first steps, and DFT finished it. No distortion of lower symmetry was looked for, except any that an order of spins or orbitals brings, so the crystal may be unstable against one.", "The hull is built from a list of measured and predicted phases of these elements, in the same method. Most of those were relaxed by a learned potential and then loosely by DFT, which in a few left the potential's cell as it was.", "A label such as O1 counts that element's sites, in the structure's order.", "A crystal with this formula and space group has been made, but this one began from another, predicted structure, and needn't have the same arrangement of atoms.", "The formation energy is relative to fcc Ca, hcp Zn, diamond Si and O₂ molecules.", "The gap in r²SCAN is typically 20 to 30% too narrow, by our tests."], "structure": {"cell": {"a": 9.942, "b": 9.827, "c": 5.454, "beta": 110.84}, "sites": [["Ca", "4e", 0, 0.1089, 0.25], ["Zn", "4e", 0, 0.7638, 0.25], ["Si", "8f", 0.1952, 0.42, 0.1963], ["O", "8f", 0.1131, 0.2773, 0.1032], ["O", "8f", 0.1299, 0.0896, 0.6872], ["O", "8f", 0.1497, 0.4797, 0.4382]], "relaxed_in": "r²SCAN", "before_relaxation": {"source": "a calculated one from the Alexandria database", "space_group": "C2/c", "cell": {"a": 10.171, "b": 9.931, "c": 5.531, "beta": 111.53}, "sites": [["Ca", "4e", 0, 0.1106, 0.25], ["Zn", "4e", 0, 0.7638, 0.25], ["Si", "8f", 0.1976, 0.4201, 0.1921], ["O", "8f", 0.1136, 0.2779, 0.1056], ["O", "8f", 0.1289, 0.0897, 0.6868], ["O", "8f", 0.1527, 0.4844, 0.4281]]}}, "values": {"formation_energy_eV_per_atom": -2.85, "energy_above_hull_meV_per_atom": 33, "cohesive_energy_eV_per_atom": 5.84, "band_gap_eV": 4.8, "gap_is_direct": false, "least_direct_gap_eV": 4.94, "density_g_per_cm3": 3.44, "volume_Å3_per_atom": 12.45, "magnetic_order": "none", "dimensions_of_bonding": 3, "is_polar": false, "nearest_neighbours_Å": {"Si–O": 1.61, "Zn–O": 1.9, "Ca–O": 2.28}, "neighbours": {"Ca": "6 O (2 at 2.28, 2 at 2.30 and 2 at 2.43 Å) [CaO₆ octahedron, angles 73 to 105°]", "Zn": "4 O (2 at 1.90 and 2 at 2.04 Å) [ZnO₄, with angles of 90, 98, 99 and 155°]", "Si": "4 O at 1.61 to 1.65 Å [SiO₄ tetrahedron, angles 106 to 115°]", "O1": "1 Si at 1.61 Å, 1 Zn at 1.90 Å (Si–O–Zn 124°) and 1 Ca at 2.30 Å", "O2": "1 Si at 1.63 Å, 1 Zn at 2.04 Å and 2 Ca at 2.28 and 2.43 Å", "O3": "2 Si at 1.64 and 1.65 Å (146° apart)"}, "shortest_distances_of_other_pairs_Å": {"Ca–Zn": 3.0, "Zn–Si": 3.1, "Si–Si": 3.15, "Ca–Si": 3.44, "Ca–Ca": 3.47}, "lowest_mixture_of_other_formulas": [{"formula": "CaSiO3", "space_group": "P-1", "share_of_atoms": 0.5, "formation_energy_eV_per_atom": -3.277, "structure_is_from": "the Materials Project"}, {"formula": "Zn2SiO4", "space_group": "R-3", "share_of_atoms": 0.35, "formation_energy_eV_per_atom": -2.263, "structure_is_from": "the Materials Project"}, {"formula": "SiO2", "space_group": "P3_221", "share_of_atoms": 0.15, "formation_energy_eV_per_atom": -3.021, "structure_is_from": "the Materials Project"}], "energy_above_that_mixture_meV_per_atom": 33}, "measured": ["Measured: volume 11.18 Å³/atom (diffraction).", "Measured: volume 11.10 Å³/atom (298 K, diffraction)."], "notes_on_the_results": {"notes": ["Through its 6 O, Ca shares edges with 2 Ca and 3 Zn, and corners with 6 Si. Through its 4 O, Zn shares edges with 3 Ca, and corners with 4 Si. Through its 4 O, Si shares corners with 3 Ca, 2 Zn and 2 Si (Si–O–Si 146°).", "Another structure of this formula, a measured one (COD 2014614) in space group C2/c too but with its atoms arranged differently, lies 24 meV per atom below the crystal. That structure has a formation energy of −2.874 eV per atom and 11.1 Å³ per atom, and is listed with 20 atoms in its primitive cell. On its own mesh of k-points, that structure's gap is 5.0 eV in r²SCAN.", "No moments survive from a start with parallel spins.", "The band gap is indirect, from the zone-boundary point k = (0, 1, 0) to Γ. The least direct gap lies at Γ. Here k is in the reciprocal axes of the conventional cell."]}, "run_times": {"relaxation_and_ground_state": ["The learned potential PET-MAD, first guess at the structure, which DFT may not use (20 atoms): 15 s on 4 vCPUs (AMD EPYC).", "r²SCAN single point (20 atoms, 40 k-points, spin-polarised): 15 s on 4 vCPUs (AMD EPYC).", "r²SCAN single point (20 atoms, 168 k-points): 7 s on 16 vCPUs (AMD EPYC).", "r²SCAN relaxation (20 atoms, 40 k-points, 5 steps): 8 s on 16 vCPUs (AMD EPYC).", "r²SCAN single point with band energies (20 atoms, 40 k-points, bands at 108 k-points): 13 s on 16 vCPUs (AMD EPYC).", "r²SCAN single point with band energies, 2 runs (20 atoms, 40 k-points): 12 s (bands at 10 k-points) and 14 s (bands at 20 k-points) on 4 vCPUs (AMD EPYC).", "Together these used 11 vCPU-minutes."]}}